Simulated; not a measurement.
{"formula": "Zr2CO", "space_group": "R-3m", "property": "electric field gradients and quadrupole couplings", "method": {"name": "r²SCAN", "program": "our DFT code", "known_error": "In our tests on 74 crystals, 83 quadrupole couplings of various elements lay typically 10% from the measured ones, and within 25% four times in five, though small ones can be far off."}, "notes": ["The gradients are for atoms at rest. Vzz is the tensor's principal value of largest size. A coupling is the size of eQVzz/h, for the isotope's tabulated quadrupole moment Q (Stone, IAEA, INDC(NDS)-0833, 2021)."], "caution": "Some of these results are doubtful; see the notes after them.", "values": {"sites": {"Zr": {"Vzz_1e21_V_per_m2": 2.59, "asymmetry": 0.0, "isotope": "91Zr", "quadrupole_coupling_size_MHz": 11.0, "highest_NQR_line_MHz": 3.31}, "C": {"Vzz_1e21_V_per_m2": 0.49, "asymmetry": 0.0}, "O": {"Vzz_1e21_V_per_m2": -0.93, "asymmetry": 0.0, "Vzz_axis": "along c", "isotope": "17O", "quadrupole_coupling_size_MHz": 0.575, "highest_NQR_line_MHz": 0.173}}}, "structure": {"cell": {"a": 3.281, "c": 16.289}, "sites": [["Zr", "6c", 0, 0, 0.2568], ["C", "3a", 0, 0, 0], ["O", "3b", 0, 0, 0.5]], "relaxed_in": "r²SCAN", "starting_structure": "a guess, made by putting other elements into another crystal's structure, and relaxing or resizing it with learned potentials"}, "ground_state": {"method": "r²SCAN", "program": "our DFT code", "energy_above_hull_meV_per_atom": 27, "magnetic_order": "none"}, "repeats": [{"of": "a calculation of field gradients", "report": ["Electric field gradients at O, by VASP in r²SCAN, for the crystal at rest. Vzz is the tensor's principal value of largest size, in 10²¹ V/m², and η its asymmetry. C_Q is the size of eQVzz/h, for ¹⁷O, which has spin 5/2 and Q = −25.6 mb. Every atom is held where it was in our DFT code's calculation of the field gradients.", "O: Vzz = −0.95 along c and η = 0, so ¹⁷O has C_Q = 0.587 MHz and its highest NQR line at 0.176 MHz.", "Vzz at other sites: Zr +2.48, C +0.50.", "In our tests in r²SCAN, gradients of under 10²¹ V/m² differed between the two codes by 0.09 × 10²¹ or more at one site in ten.", "The number of sites follows from the structure, which the repeat holds, so it isn't checked."]}], "notes_on_the_results": {"notes": ["By Löwdin's projections, O's p orbital along the axis of Vzz holds 1.68 electrons, and the two across it 1.67 each on average. These counts move charge from anions to cations, so they compare only between sites with like neighbours, and to about 0.03 electron. In our tests an imbalance of under 0.2 electron followed the gradient poorly.", "At Zr and C, a coarser mesh of k-points may change the gradient by up to a quarter, or by 0.04 × 10²¹ V/m² where it is small.", "The remaining notes are on the crystal's structure and ground state.", "Learned potentials relaxed some other structures of this formula and put them higher, and DFT didn't calculate them, so one may still be lower."]}, "run_times": {"this_property": ["Our DFT code, r²SCAN single point with electric field gradients (4 atoms, 19,652 k-points): 13 s on 16 vCPUs (AMD EPYC).", "Our DFT code, r²SCAN single point with electric field gradients (4 atoms, 8,000 k-points): 24 s on 4 vCPUs (AMD EPYC).", "Our DFT code, r²SCAN single point (4 atoms, 4,000 k-points): 14 s on 4 vCPUs (AMD EPYC).", "Together these used 6.0 vCPU-minutes."]}}